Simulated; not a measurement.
{"formula": "In6SnBi", "space_group": "P4/mmm", "property": "electric field gradients and quadrupole couplings", "method": {"name": "r²SCAN", "program": "dft", "known_error": "In our tests on 74 crystals, 83 quadrupole couplings of various elements lay typically 10% from the measured ones, and within 25% four times in five, though small ones can be far off."}, "notes": ["The gradients are for atoms at rest. Vzz is the tensor's principal value of largest size. A coupling is the size of eQVzz/h, for the isotope's tabulated quadrupole moment Q (Stone, IAEA, INDC(NDS)-0833, 2021, and for Bi arXiv:2503.19488). A site's number counts its element's sites in the structure's order. The gradients are calculated with harder PAW data than usual, which can change the gradients at elements other than Bi by about a tenth.", "Spin–orbit coupling is left out, which can move the gradients at and beside In, Sn and Bi. In our tests it moved some heavy elements' by next to nothing, and Bi's in Bi₂Se₃ by over half.", "The remaining notes are on the crystal's structure and ground state.", "r²SCAN puts grey tin, the reference for Sn, about 0.1 eV per atom too far below white tin, the metal (against the real difference in Mehl et al., arXiv:2010.07168). So a metal's formation energy can be about 0.1 eV too high for each Sn atom, as our fit to measured intermetallics also finds, with a wide scatter. That changes its energy above the hull only where elemental Sn is a competing phase."], "caution": "Some of these results are doubtful; see the notes after them.", "structure": {"cell": {"a": 6.412, "c": 5.356}, "sites": [["In", "2e", 0, 0.5, 0.5], ["In", "4j", 0.2478, 0.2478, 0], ["Sn", "1b", 0, 0, 0.5], ["Bi", "1d", 0.5, 0.5, 0.5]], "relaxed_in": "r²SCAN", "starting_structure": "a calculated one from the Alexandria database"}, "values": {"sites": {"In1": {"Vzz_1e21_V_per_m2": 8.3, "asymmetry": 0.34, "isotope": "115In", "quadrupole_coupling_size_MHz": 155, "highest_NQR_line_MHz": 25.6}, "In2": {"Vzz_1e21_V_per_m2": 5.37, "asymmetry": 0.21, "isotope": "115In", "quadrupole_coupling_size_MHz": 100, "highest_NQR_line_MHz": 16.6}, "Sn": {"Vzz_1e21_V_per_m2": 4.15, "asymmetry": 0.0}, "Bi": {"Vzz_1e21_V_per_m2": 10.8, "asymmetry": 0.0, "Vzz_axis": "along c", "isotope": "209Bi", "quadrupole_coupling_size_MHz": 110, "highest_NQR_line_MHz": 18.3}}}, "ground_state": {"method": "r²SCAN", "program": "dft", "energy_above_hull_meV_per_atom": 78, "magnetic_order": "none"}, "notes_on_the_results": {"notes": ["At Bi, a coarser mesh of k-points changes the gradient by 10%.", "By Löwdin's projections, Bi's p orbital along the axis of Vzz holds 0.98 electrons, and the two across it 1.01 each on average. These counts move charge from anions to cations, so they compare only between sites with like neighbours, and to about 0.03 electron. In our tests an imbalance of under 0.2 electron followed the gradient poorly.", "At In1, In2 and Sn, a coarser mesh of k-points may change the gradient by up to a quarter, or by 0.04 × 10²¹ V/m² where it is small.", "The remaining notes are on the crystal's structure and ground state.", "The crystal's relaxation began in space group Cmmm with 8 atoms in the primitive cell, and ended within 0.03 Å of the higher symmetry of space group P4/mmm.", "Started from a learned potential's guess instead, DFT relaxes the crystal into another form, with space group Cmmm and 27.54 Å³ per atom, which is 4 meV per atom lower."]}, "run_times": {"this_property": ["r²SCAN single point with electric field gradients, 2 runs (8 atoms, 800 eV cutoff): 30 s (800 k-points) and 65 s (1,782 k-points) on 16 vCPUs (AMD EPYC).", "r²SCAN single point (8 atoms, 448 k-points): 21 s on 4 vCPUs (AMD EPYC).", "Together these used 27 vCPU-minutes."]}}